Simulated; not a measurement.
{"formula": "Ca4Bi2O", "space_group": "I4/mmm", "property": "electronic permittivity and Born charges", "method": {"name": "HSE06 perturbation theory, with the ions held, on the structure from r²SCAN+rVV10", "program": "dft", "known_error": "In our tests of HSE06 on 19 crystals without moments, the electronic permittivity was typically 2% from the measured one, and at worst 35% too low."}, "notes": ["The indices and the reflectance, at normal incidence, hold well below the gap and above the vibrations, and the polarisability is by Clausius and Mossotti's relation. A single permittivity is a mean over directions, and the single index and the reflectance follow from the mean electronic permittivity. The principal indices are listed lowest first, and the birefringence is their spread.", "Tensors have x along a and y in the plane of a and b, and a Born tensor is that of the atom at its site's listed position, with a row for each direction of the field. An element's sites are numbered in the structure's order.", "The structure's stability wasn't tested in HSE06.", "The values leave out spin–orbit coupling.", "The remaining notes are on the crystal's structure and ground state.", "Without spin–orbit coupling, the gap in r²SCAN+rVV10 of a compound of Pb, Bi or Po can be far wider than the real one, as it is in PbTe and Bi₂Te₃.", "With spin–orbit coupling a gap in r²SCAN+rVV10 is usually too narrow, so it needn't be nearer the real one than the gap without."], "caution": "Some of these results are doubtful; see the notes after them.", "values": {"electronic_permittivity": 8.41, "refractive_index": 2.9, "principal_refractive_indices": [2.828, 2.936, 2.936], "birefringence": 0.108, "reflectance_below_the_gap": 0.237, "electronic_polarisability_Å3_per_formula_unit": 31.0, "electronic_permittivity_tensor": [[8.62, 0, 0], [0, 8.62, 0], [0, 0, 8.0]], "born_charges_e": [{"site": "Ca1", "mean": 2.2, "tensor": [[2.6, 0, 0], [0, 1.77, 0], [0, 0, 2.22]]}, {"site": "Ca2", "mean": 2.32, "tensor": [[2.45, 0, 0], [0, 2.45, 0], [0, 0, 2.05]]}, {"site": "Bi", "mean": -2.84, "tensor": [[-2.88, 0, 0], [0, -2.88, 0], [0, 0, -2.77]]}, {"site": "O", "mean": -3.34, "tensor": [[-3.51, 0, 0], [0, -3.51, 0], [0, 0, -3.0]]}]}, "structure": {"cell": {"a": 4.714, "c": 16.432}, "sites": [["Ca", "4c", 0, 0.5, 0], ["Ca", "4e", 0, 0, 0.1632], ["Bi", "4e", 0, 0, 0.3594], ["O", "2a", 0, 0, 0]], "relaxed_in": "r²SCAN+rVV10", "starting_structure": "a calculated one from the Open Quantum Materials Database"}, "ground_state": {"method": "r²SCAN+rVV10", "program": "dft", "energy_above_hull_meV_per_atom": 0, "magnetic_order": "none"}, "notes_on_the_results": {"notes": ["Where the gap without exact exchange is narrow or closed, as it is here, HSE06's electronic permittivity can be far off.", "The remaining notes are on the crystal's structure and ground state.", "The crystal's relaxation began in space group I4mm with 7 atoms in the primitive cell, and ended within 0.03 Å of the higher symmetry of space group I4/mmm."]}, "run_times": {"this_property": ["HSE06 single point (7 atoms, 75 k-points): 13 s on 16 vCPUs (AMD EPYC).", "HSE06 DFPT permittivity and Born charges with their ground state (7 atoms, 75 k-points, 1,008-point k-mesh for the field's response in a reduced basis, 3,168-point k-mesh for the sum of the electric susceptibility, 3×3×3 k-mesh for the exact exchange in that response): 14 min on 32 vCPUs (AMD EPYC).", "Together these used 7.3 vCPU-hours."]}}